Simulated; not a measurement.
{"formula": "NiPSe3", "space_group": "C2/m", "property": "Raman spectrum", "method": {"name": "harmonic modes at Γ, from force constants by displacements in r²SCAN+rVV10, and Raman tensors by perturbation theory in PBEsol, with Placzek's formula for a powder's areas at 532 nm and 300 K, off resonance", "program": "The DFT code, with our own scripts for the modes, their symmetries and their areas", "known_error": "In our tests on 11 magnets with a gap, ten of them with a U, half of 62 measured Raman lines were met within 1.2%, and nine in ten within 3.8%."}, "notes": ["Strongest means of largest area. Widths aren't calculated, and a narrow line may stand taller.", "At third order the DFT code takes a magnet only in a GGA without a U, whose gap is usually far too narrow, and the response may then be several times too large.", "Only a few kinds of bond are examined in naming a mode's motion, so it may also stretch others.", "Scattering by magnons is left out.", "The remaining notes are on the crystal's structure and ground state.", "Without a U, the gap in r²SCAN+rVV10 of a compound with moments on an open d shell can be several times too narrow.", "r²SCAN+rVV10 can choose the wrong magnetic order, or give one to a crystal that really has none."], "caution": "Some of these results are doubtful; see the notes after them.", "values": {"lines_allowed_by_symmetry": 15, "strongest_line_cm-1": null, "strongest_line_percent_of_area": null, "strongest_line_efficiency_1e-9_per_cm_per_sr": null, "total_efficiency_1e-9_per_cm_per_sr": null, "lines": [{"frequency_cm-1": 85, "symmetry": "Bg", "area_percent_of_strongest": null, "kinetic_energy_and_motion": "Se 73%, Ni 26%; turns P₂Se₆ groups"}, {"frequency_cm-1": 89, "symmetry": "Ag", "area_percent_of_strongest": null, "kinetic_energy_and_motion": "Se 91%; turns P₂Se₆ groups"}, {"frequency_cm-1": 91, "symmetry": "Bg", "area_percent_of_strongest": null, "kinetic_energy_and_motion": "Se 87%; turns P₂Se₆ groups"}, {"frequency_cm-1": 132, "symmetry": "Ag", "area_percent_of_strongest": null, "kinetic_energy_and_motion": "Se 77%, Ni 21%; bends P₂Se₆ groups"}, {"frequency_cm-1": 133, "symmetry": "Bg", "area_percent_of_strongest": null, "kinetic_energy_and_motion": "Se 84%; bends P₂Se₆ groups"}, {"frequency_cm-1": 152, "symmetry": "Ag", "area_percent_of_strongest": null, "kinetic_energy_and_motion": "Se 100%; bends P₂Se₆ groups"}, {"frequency_cm-1": 168, "symmetry": "Bg", "area_percent_of_strongest": null, "kinetic_energy_and_motion": "Se 83%; bends P₂Se₆ groups"}, {"frequency_cm-1": 169, "symmetry": "Ag", "area_percent_of_strongest": null, "kinetic_energy_and_motion": "Se 90%; bends P₂Se₆ groups"}, {"frequency_cm-1": 170, "symmetry": "Bg", "area_percent_of_strongest": null, "kinetic_energy_and_motion": "Ni 61%, Se 38%; stretches Ni–Se"}, {"frequency_cm-1": 174, "symmetry": "Ag", "area_percent_of_strongest": null, "kinetic_energy_and_motion": "Ni 73%, Se 26%; stretches Ni–Se"}, {"frequency_cm-1": 179, "symmetry": "Bg", "area_percent_of_strongest": null, "kinetic_energy_and_motion": "Ni 79%, Se 20%; stretches Ni–Se"}, {"frequency_cm-1": 218, "symmetry": "Ag", "area_percent_of_strongest": null, "kinetic_energy_and_motion": "Se 98%; stretches P–Se symmetrically"}, {"frequency_cm-1": 436, "symmetry": "Ag", "area_percent_of_strongest": null, "kinetic_energy_and_motion": "P 84%, Se 15%; stretches P–Se antisymmetrically"}, {"frequency_cm-1": 437, "symmetry": "Bg", "area_percent_of_strongest": null, "kinetic_energy_and_motion": "P 84%, Se 15%; stretches P–Se antisymmetrically"}, {"frequency_cm-1": 497, "symmetry": "Ag", "area_percent_of_strongest": null, "kinetic_energy_and_motion": "P 98%; stretches P–P"}], "optical_modes_by_where_symmetry_allows_them": {"Raman": "8Ag + 7Bg", "infrared": "5Au + 7Bu"}, "mean_electronic_permittivity_in_PBEsol": null}, "structure": {"cell": {"a": 6.132, "b": 10.626, "c": 6.886, "beta": 106.75}, "sites": [["Ni", "4g", 0, 0.167, 0], ["P", "4i", 0.4456, 0, 0.8339], ["Se", "4i", 0.2284, 0, 0.2412], ["Se", "8j", 0.2465, 0.175, 0.7594]], "relaxed_in": "r²SCAN+rVV10", "starting_structure": "a calculated one from the Materials Project"}, "ground_state": {"method": "r²SCAN+rVV10", "program": "dft", "energy_above_hull_meV_per_atom": 0, "magnetic_order": "antiferromagnetic"}, "notes_on_the_results": {"notes": ["The program's own bound on the numerical error of the Raman tensors, in PBEsol, stayed over a quarter of their largest entry on the meshes that were tried. So the lines' areas, the permittivity and any longitudinal frequency are unsettled, and nothing that rests on them counts as a value.", "By the unsettled areas, the line of largest area, at 152 cm⁻¹ and of symmetry Ag, has an efficiency of 382069 × 10⁻⁹ per cm and steradian, and 51% of the area of all the lines. Together, they have 754061 × 10⁻⁹ per cm and steradian.", "In the vibration at 152 cm⁻¹, with the largest move of an atom taken as 0.1 Å, the first-order changes of length include +0.02 Å for P–P (2.19 Å long) and +0.07 Å for Ni–Se (2.55 Å long).", "For the three strongest lines by the unsettled areas, the sites with at least 15% of the kinetic energy are: Se2 (68%) and Se1 (32%) in the Ag line at 152 cm⁻¹; Se2 (66%) and Se1 (31%) in the Ag line at 218 cm⁻¹; P (98%) in the Ag line at 497 cm⁻¹. An element's sites are numbered in the structure's order.", "The Raman tensors hadn't settled with the k-points and the real-space grids. The DFT code bounds their error by 336% of the largest entry, and a strength goes as their square.", "With a least direct gap of only 0.39 eV in PBEsol, the Raman strengths are rough, and in our test a gap of 1.2 eV gave ZnO the wrong strongest line. They grow fast as a gap narrows, so any error in the gap shows in them, and a laser of 2.33 eV that is near the real gap, or above it, gives other strengths, by resonance.", "A separate calculation of its harmonic spectrum, by frozen waves, found no imaginary mode at its own wavevectors."]}, "run_times": {"this_property": ["r²SCAN+rVV10 finite-difference Γ-point phonons with their ground state (20 atoms, 60 k-points, spin-polarised): 40 min on 16 vCPUs (AMD EPYC).", "PBEsol single point (20 atoms, 24 k-points, spin-polarised): 12 s on 4 vCPUs (AMD EPYC).", "PBEsol single point (20 atoms, 90 k-points, spin-polarised): 13 s on 16 vCPUs (AMD EPYC).", "PBEsol DFPT Raman tensors and χ⁽²⁾ with their ground state (20 atoms, 48 k-points, 384-point k-mesh for the field's response in a reduced basis, spin-polarised): 95 min on 32 vCPUs (AMD EPYC).", "PBEsol DFPT Raman tensors and χ⁽²⁾ with their ground state, stopped by an error (20 atoms, 75 k-points, spin-polarised): 21 min on 16 vCPUs (AMD EPYC).", "PBEsol single point with band energies, 4 runs (20 atoms, 90 k-points, spin-polarised): from 16 s (bands at 10 k-points) to 63 s (bands at 124 k-points) on 16 vCPUs, summing to 2.1 min.", "Together these used 68 vCPU-hours."]}}